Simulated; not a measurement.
{"formula": "CuAlTeO6", "space_group": "P4_2nm", "property": "orbital make-up of the electronic states", "method": {"name": "r²SCAN, with Löwdin's projections of the states", "program": "our DFT code", "known_error": "In our tests on 61 crystals, our DFT code and VASP agreed within 0.05 eV on a centre and 1 point on a share nine times in ten, but another choice of orbitals often changes a share by 10 to 60% of itself, and typically moves a centre by 0.1 eV, or by 0.3 for an early metal's d and 0.7 for a metal's p."}, "notes": ["Our DFT code projects the states on free atoms' orbitals, made orthogonal by Löwdin's method, and our own script averages over energy, so counts and shares are approximate.", "A shell's centre is the mean energy of the middle 80% of its filled states, over all its element's atoms, and its marks are the means around their 10% and 90% points. Its count includes its share of the bonds, so a formally empty shell has one too.", "What a shell has below the lowest energy that is counted, as in the 2s bands of N, O and F, is left out, so its count can be short.", "Energies are from the valence-band top, and states are counted down to −12 eV, or −17 for Te 5s. A shell may have gaps between its marks, so its centre is a mean and needn't be a level. Weight in a distant band can pull a mark far out, and the centre too.", "The shares of the highest filled and the lowest empty state are means over any states that are degenerate with them. Those within 0.3 eV can differ, since a flatter band nearby can outweigh that state.", "The rest of the states lies in shells that aren't named, such as most elements' outer s, or in no orbital, as between the atoms. Most metals' empty p shells aren't projected on, so their neighbours' counts and shares take in part of that weight.", "These states are calculated without spin–orbit coupling, which would split Te 5p.", "The remaining notes are on the crystal's structure and ground state.", "r²SCAN can choose the wrong magnetic order, or give one to a crystal that really has none."], "caution": "The crystal's structure or ground state is in some doubt; see the notes after the results.", "structure": {"cell": {"a": 4.494, "c": 8.86}, "sites": [["Cu", "2a", 0, 0, 0], ["Al", "2a", 0, 0, 0.33], ["Te", "2a", 0, 0, 0.6658], ["O", "4c", 0.1901, 0.1901, 0.4972], ["O", "4c", 0.1957, 0.1957, 0.1713], ["O", "4c", 0.1988, 0.1988, 0.8285]], "relaxed_in": "r²SCAN", "starting_structure": "a calculated one from the Alexandria database"}, "values": {"filled_shells": {"Cu 3d": {"electrons_per_atom": 8.9, "centre_eV": -3.86, "lower_mark_eV": -6.0, "upper_mark_eV": -1.7}, "Al 3p": {"electrons_per_atom": 0.6, "centre_eV": -4.71, "lower_mark_eV": -7.6, "upper_mark_eV": -2.4}, "Te 5s": {"electrons_per_atom": 0.7, "centre_eV": -10.27, "lower_mark_eV": -10.6, "upper_mark_eV": -7.8}, "Te 5p": {"electrons_per_atom": 1.3, "centre_eV": -6.07, "lower_mark_eV": -7.4, "upper_mark_eV": -3.4}, "O 2p": {"electrons_per_atom": 5.1, "centre_eV": -3.19, "lower_mark_eV": -6.7, "upper_mark_eV": -0.9}}, "shares_within_0.3_eV_of_the_valence_band_top_percent": {"O 2p": 97, "Cu 3d": 2, "the rest": 1}, "shares_within_0.3_eV_of_the_conduction_band_bottom_percent": {"Cu 3d": 48, "O 2p": 45, "Te 5p": 1, "the rest": 5}, "shares_of_the_highest_filled_state_percent": {"O 2p": 99}, "shares_of_the_lowest_empty_state_percent": {"Cu 3d": 49, "O 2p": 41, "Te 5p": 2, "Al 3p": 1, "the rest": 6}}, "ground_state": {"method": "r²SCAN", "program": "our DFT code", "energy_above_hull_meV_per_atom": 21, "magnetic_order": "antiferromagnetic"}, "notes_on_the_results": {"notes": ["The remaining notes are on the crystal's structure and ground state.", "Without a U, the gap in r²SCAN of a compound with moments on an open d shell can be several times too narrow."]}, "run_times": {"this_property": ["Our DFT code, r²SCAN single point with density of states (36 atoms, 112 k-points, 637-point k-mesh for the density of states, spin-polarised): 3.4 min on 16 vCPUs (AMD EPYC)."]}}